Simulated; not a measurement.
{"formula": "ZrGeTe4", "space_group": "Cmc2_1", "property": "relaxed structure and ground state", "method": {"name": "r²SCAN", "program": "dft", "spin_orbit_shift_from": {"band gap": "r²SCAN+SOC", "formation energy": "r²SCAN+SOC"}, "in_general": "The crystal is relaxed with density functional theory in a plane-wave PAW code, using r²SCAN, a meta-GGA functional, with spin. DFT starts from a learned potential's guess (PET-MAD or PET-OMat) where that lies near the starting structure, and from the starting structure too where the guess goes far. A few collinear magnetic orders are tried wherever a moment survives, and the relaxation keeps the starting symmetry unless such an order lowers it. All this is at 0 K, for perfectly ordered crystals, without zero-point energy, spin–orbit coupling, a Hubbard U or long-range dispersion forces."}, "values": {"volume_Å3_per_atom": 31.45, "density_g_per_cm3": 5.93, "formation_energy_eV_per_atom": -0.601, "cohesive_energy_eV_per_atom": 3.71, "band_gap_eV": 0.59, "least_direct_gap_eV": 0.71, "formation_energy_with_spin_orbit_eV_per_atom": -0.593, "band_gap_with_spin_orbit_eV": 0.49, "magnetic_order": "none"}, "structure": {"cell": {"a": 4.029, "b": 16.794, "c": 11.154}, "sites": [["Zr", "4a", 0, 0.1557, 0], ["Ge", "4a", 0, 0.2712, 0.1915], ["Te", "4a", 0, 0.1249, 0.7264], ["Te", "4a", 0, 0.224, 0.4228], ["Te", "4a", 0, 0.3961, 0.684], ["Te", "4a", 0, 0.4737, 0.4688]], "relaxed_in": "r²SCAN", "starting_structure": "a measured one from the Crystallography Open Database", "before_relaxation": {"space_group": "Cmc2_1", "cell": {"a": 3.979, "b": 15.93, "c": 10.996}, "sites": [["Zr", "4a", 0, 0.1516, 0], ["Ge", "4a", 0, 0.2722, 0.1904], ["Te", "4a", 0, 0.1187, 0.7267], ["Te", "4a", 0, 0.221, 0.4236], ["Te", "4a", 0, 0.4, 0.6875], ["Te", "4a", 0, 0.4846, 0.4709]]}}, "measured": ["Measured at 150 K: a = 3.979 Å, b = 15.930 Å and c = 10.996 Å (Lee et al., Acta Crystallographica E, 2007; COD 2215468). The relaxed volume is 8.3% larger. In the measured cell, the relaxed fractional coordinates put every atom within 0.18 Å of its measured place."], "notes_on_the_results": {"notes": ["Relaxed ZrGeTe₄: space group Cmc2_1, 12 atoms in the primitive cell, 31.45 Å³ per atom, 5.93 g/cm³", "Neighbours: Zr has 1 Ge at 2.88 Å and 7 Te (4 at 2.98, 2 at 3.00 and 1 at 3.10 Å). Ge has 5 Te (2 at 2.69, 1 at 2.70 and 2 at 3.46 Å) and 1 Zr at 2.88 Å [2 more Te at 3.61 Å]. Te1 has 2 Ge at 2.69 Å (97° apart) and 1 Zr at 3.10 Å. Te2 has 1 Ge at 2.70 Å and 2 Zr at 2.98 Å. Te3 has 1 Te at 2.73 Å, 2 Zr at 3.00 Å and 2 Ge at 3.46 Å. Te4 has 1 Te at 2.73 Å and 2 Zr at 2.98 Å.", "The strongest bonds, judged by their lengths, form layers, and the shortest contact between those is Te–Te at 3.86 Å.", "DFT ends in this structure both from the starting structure and from a learned potential's guess.", "Formation energy: −0.601 eV per atom, from ω-Zr (space group P6/mmm, lower in r²SCAN than its usual form), Ge (space group Fd-3m) and trigonal Te (space group P3_121).", "Magnetism: no moments survive from a start with parallel spins.", "Band gap (r²SCAN): 0.59 eV, indirect, from the zone-boundary point k = (0, 1, 0) to the zone-boundary point k = (0, 0, 0.5). The least direct gap is 0.71 eV, at the zone-boundary point k = (0, 1, 0). Here k is in the reciprocal axes of the conventional cell.", "Band gap in r²SCAN, with spin–orbit coupling: 0.49 eV, against 0.59 eV without it. With it the least direct gap is 0.59 eV.", "In r²SCAN the coupling raises the formation energy by 0.008 eV per atom, to −0.593."]}, "run_times": {"this_calculation": ["r²SCAN single point, 5 runs (12 atoms): from 9 s (48 k-points) to 27 s (48 k-points, spin-polarised) on 4 vCPUs (AMD EPYC), summing to 1.9 min.", "r²SCAN relaxation, 2 runs (12 atoms): 10 s (120 k-points, 2 steps) and 22 s (81 k-points, 8 steps) on 16 vCPUs (AMD EPYC).", "r²SCAN relaxation, 2 runs (12 atoms): 15 s (24 k-points, 4 steps) and 22 s (48 k-points, 6 steps) on 4 vCPUs (AMD EPYC).", "r²SCAN single point with band energies (12 atoms, 81 k-points, bands at 72 k-points): 25 s on 16 vCPUs (AMD EPYC).", "r²SCAN single point with band energies (12 atoms, 81 k-points, bands at 8 k-points): 15 s on 4 vCPUs (AMD EPYC).", "r²SCAN+SOC single point with band energies, 2 runs (12 atoms, 48 k-points): 27 s (bands at 9 k-points) and 33 s (with a search for the band edges over many further k-points) on 16 vCPUs (AMD EPYC).", "Together these used 42 vCPU-minutes."]}}